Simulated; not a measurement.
{"formula": "BeGeP2", "space_group": "I-42d", "property": "point defect", "of": {"defect": "interstitial Ge"}, "method": {"name": "r²SCAN supercell at one k-point, searched from several starting structures in PBEsol, corrected for its size, and set against HSE06's band edges", "program": "VASP 6.6.1, with our DFT code for the band edges and the permittivity, and pydefect 0.10.1 for the correction", "known_error": "This sort of defect wasn't checked systematically, but donors' levels deeper than 0.1 eV were 0.4 eV from measured ones on average, and anion vacancies' 0.6 eV; formation energies were 0.5 eV off for Schottky and Frenkel pairs, nearly all in halides, and a like calculation of neutral oxygen vacancies was 0.8 eV off."}, "notes": ["Charges from +4 to 0 were calculated, in a supercell of 48 atoms whose images lie 9.7 Å apart. There, at one mean-value k-point, away from Γ, VASP relaxed 38 defect structures with PBEsol, and then, with r²SCAN, the best at each charge that the defect held. A relaxation stops, often at its first step in the second functional, once it is predicted to gain under 4 meV more in the first or 8 meV in the second, and that gain is counted. One that runs out of steps may have up to 50 meV left. The size correction (after Kumagai and Oba) uses a static permittivity of 10.6 to 10.9 by axis.", "The remaining notes are on the crystal's structure and ground state.", "The gap in r²SCAN is typically 20 to 30% too narrow, by our tests."], "values": {"host_band_gap_eV": 1.62, "stable_charges": [3, 2, 0], "further_charges_may_be_stable": true, "transition_levels": [{"charges": "+3/+2", "above_valence_band_eV": 0.43, "below_conduction_band_eV": 1.19}, {"charges": "+2/0", "above_valence_band_eV": 0.84, "below_conduction_band_eV": 0.78}], "formation_energy_with_fermi_level_at_valence_band_top_eV": {"+4": 2.91, "+3": 2.81, "+2": 3.24, "+1": 4.27, "0": 4.92}, "formation_energy_with_fermi_level_in_mid_gap_eV": 4.86, "growth_for_these_energies": {"favours_the_defect": "most", "chemical_potentials_from_elements_at_0_K_eV": {"Ge": 0.0}, "in_equilibrium_with": ["elemental Ge"]}, "opposite_growth": {"chemical_potentials_from_elements_at_0_K_eV": {"Ge": -0.16}, "in_equilibrium_with": ["solid BeP₂ from the Materials Project"], "adds_to_formation_energy_eV": 0.16}, "unpaired_electrons": {"+3": 1, "+2": 0, "0": 0}}, "structure": {"cell": {"a": 5.185, "c": 10.399}, "sites": [["Be", "4a", 0, 0, 0], ["Ge", "4b", 0, 0, 0.5], ["P", "8d", 0.2245, 0.25, 0.125]], "relaxed_in": "r²SCAN", "starting_structure": "a calculated one from the Materials Project"}, "ground_state": {"method": "r²SCAN", "program": "our DFT code", "energy_above_hull_meV_per_atom": 0, "magnetic_order": "none"}, "notes_on_the_results": {"notes": ["Aligned by the mean electrostatic potential, HSE06's valence-band top lies 0.29 eV below r²SCAN's, and its conduction-band bottom 0.17 eV above r²SCAN's, whose gap is 1.16 eV with the supercell's settings. Unless it is said below, a deep level stays put while those edges move, so its depth changes by that edge's shift.", "The level (+2/0) takes more than one electron at once (negative U), and there the charge +1 lies 0.18 eV higher.", "At a charge of +2, it has 2 Be at 2.31 Å, 5 P at 2.42 to 2.69 Å and 2 Ge at 2.59 Å. At a charge of +3, with one unpaired electron and 56% of the atoms' spin on one Be and two Ge, it has 4 P at 2.30 Å, and one Be atom has moved 2.8 Å away from it. At a charge of 0, it has 2 Be at 2.18 to 2.66 Å, 1 P at 2.21 Å and 2 Ge at 2.38 to 2.72 Å, and one P atom has moved 1.8 Å away from it.", "At a charge of +1 the defect can capture an electron from the conduction-band bottom, which frees 0.96 eV. Its luminescence isn't settled, since the runs of the two charges have the added atom or a neighbour in quite different places, which may be other forms, or only other sites of the same kind, so these numbers are only for information. The atoms then rearrange, by 21.5 amu^½ Å in mass-weighted distance, and give 0.43 eV to phonons, so the emission peaks at 0.54 eV. An atom moves by 1.5 Å or more, so that distance is too long if a like site lies nearer. By the forces that set off that motion, the phonons' mean energy is 15 meV, and so the Huang–Rhys factor is 29. That makes the band 0.19 eV wide at half its height in the cold, and 0.35 eV at 300 K. The two states' parabolas cross 0.17 eV up, which is the classical barrier to capture without light. Any error in HSE06's gap passes into these energies. This capture is at the level (+1/0), 0.65 eV above the valence-band top and 0.96 eV below the conduction-band bottom. That isn't among the levels above, since the state at a charge of +1 misses being stable by 0.18 eV where it comes nearest. In that state, with one unpaired electron, it has 2 Be at 2.29 Å, 5 P at 2.36 to 2.68 Å and 2 Ge at 2.61 Å. One pair of parabolas doesn't describe so long a move, so the phonons' energy, the Huang–Rhys factor and the barrier can't be trusted. In our tests in GaN, this method's emission peaks were 0.15 to 0.9 eV too low.", "No run was made at a negative charge, since the search stops where PBEsol shows no level of the defect's own for more electrons, so such a state isn't ruled out. At charges of +4, +2 and 0, eleven of the structures began with this Ge exchanged with a nearby Be, or in a further void, between cations. Low-lying results were relaxed at neighbouring charges too. The promising ones were relaxed with r²SCAN too, and were to count only where they lay over 0.05 eV below the best other structure. In VASP's runs with r²SCAN, those led to a lower structure than the rest of the search did, by 0.62 eV at +4 and 0.38 eV at +3. At +4 and +3 this Ge has taken the place of one Be, and lies 0.10 Å from that site. So the defect is there really Ge on Be's site, with an interstitial Be 2.89 Å away. At +3 that Be has 4 P at 2.20 to 2.31 Å, 1 Ge at 2.56 Å and 2 Be at 2.58 to 2.64 Å. No barrier between the forms was calculated, so a higher one may persist, with other levels. Not every stable charge has that form, and a level between two forms holds only in equilibrium, since the atoms have to change places. At +1 two structures with this Ge as an ordinary interstitial are about equally low, so which of them the defect takes is uncertain. Once this Ge has the site of one Be, and that atom lies about 4.0 Å away or more, the two are taken as separate defects, and aren't counted here. Those may together cost less.", "Where this defect's charge is +4 or +3, an atom has left its site, or a carrier lies some way off, so the defect has no clear centre. The size correction's point charge is then put at whichever of several places, among the defect's parts, makes the correction largest. One point charge describes so extended a defect only roughly, so those energies and their levels are less sure.", "The size correction reaches 3.6 eV, so the energy at a charge of +4 and +3 is less sure. Each charge's spin was chosen in PBEsol, at a k-point that splits degenerate levels, so a higher one may be the true one. Only its likeliest places were calculated, so a lower one may have been missed. Only the nearest neighbours are listed, so longer bonds may be left out."]}, "run_times": {"this_property": ["Our DFT code, r²SCAN single point (8 atoms, 75 k-points): 6 s on 4 vCPUs (AMD EPYC).", "Our DFT code, HSE06 single point with band energies (8 atoms, 147 k-points, bands at 1 k-point): 7.2 min on 16 vCPUs (AMD EPYC).", "Our DFT code, r²SCAN single point with band energies (8 atoms, 147 k-points, bands at 4 k-points): 7 s on 4 vCPUs (AMD EPYC).", "Our DFT code, r²SCAN DFPT Γ-point phonons, permittivity and Born charges with their ground state (8 atoms, 147 k-points, further k-points of its own for the field's response): 70 s on 4 vCPUs (Intel Xeon Platinum 8488C).", "pydefect, finite-size charge corrections, 35 runs: 2 to 3 s each on 4 vCPUs, summing to 84 s.", "Its runs, timed or not, include those on the perfect crystal, and any on an element, but not those behind its hull of competing phases."]}}